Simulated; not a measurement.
{"formula": "BaZnSbF", "space_group": "P4/nmm", "property": "plasma frequency and Fermi velocity", "method": {"name": "r²SCAN", "program": "The DFT code and BoltzTraP2 26.3.1", "known_error": "In our tests on 28 metals, its plasma frequencies missed the measured ones by 13% in the median and were mostly too high, most of all in the magnets Fe and FeSn, at 1.7 and 2.6 times the measured."}, "caution": "Some of these results are doubtful; see the notes after them.", "values": {"plasma_frequency_eV": null, "rms_fermi_velocity_1e5_m_per_s": null, "resistivity_times_mean_free_path_1e-16_ohm_m2": null}, "structure": {"origin_choice": 2, "cell": {"a": 4.446, "c": 9.798}, "sites": [["Ba", "2c", 0.25, 0.25, 0.351], ["Zn", "2a", 0.75, 0.25, 0], ["Sb", "2c", 0.25, 0.25, 0.8351], ["F", "2b", 0.75, 0.25, 0.5]], "relaxed_in": "r²SCAN", "starting_structure": "a measured one from the Crystallography Open Database"}, "ground_state": {"method": "r²SCAN", "program": "dft", "energy_above_hull_meV_per_atom": 0, "magnetic_order": "none"}, "notes_on_the_results": {"notes": ["BoltzTraP2 interpolated the bands from 1680 irreducible k-points. The sums over the Fermi surface are at 300 K, without spin–orbit coupling. The plasma frequency is Drude's, unscreened. All electrons are taken to have one mean free path λ, which isn't calculated. Correlations that make electrons heavier are left out. The figures below failed a check, so they are only a guide, and aren't given as values.", "The plasma frequency is 1.11 eV in the ab plane and 0.09 along c, with a root mean square of 0.90. The root-mean-square velocity is 3.00 × 10⁵ m/s.", "The resistivity times λ is 150 × 10⁻¹⁶ Ω m² in the ab plane and 9700 along c, with a harmonic mean of 223. A product of over 999 isn't given as a value, since it is only rough, and the k-mesh's noise can make it far too low.", "These figures aren't settled: between the two densest k-meshes that were used, the lowest, the middle and the highest plasma frequency differ by 0.02, 0.24 and 0.24 eV, and their root mean square by 22%.", "A plasma frequency under 0.2 eV may be mostly the k-mesh's noise.", "These figures fail our check of the slopes at some points, where the interpolated ones are about 7% too shallow.", "The remaining notes are on the crystal's structure and ground state.", "The ground state's bands, in r²SCAN, touch or overlap only slightly, and that functional can close a real gap."]}, "run_times": {"this_property": ["r²SCAN single point with band energies (8 atoms, 256 k-points, bands at 50 k-points): 8 s on 4 vCPUs (AMD EPYC).", "r²SCAN single point with band energies, 8 runs (8 atoms, 256 k-points): from 7 s (bands at 320 k-points) to 78 s (bands at 1,680 k-points) on 16 vCPUs, summing to 3.2 min.", "BoltzTraP2, band interpolation and Boltzmann transport, 5 runs (8 atoms, 3 bands): from 2 s (270 irreducible k-points) to 27 s (1,680 irreducible k-points) on 4 vCPUs (Intel Xeon), summing to 39 s.", "Together these used 54 vCPU-minutes."]}}